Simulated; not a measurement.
{"material": "amorphous SiO₂/largely crystalline HfO₂ with an oxide layer of 50% Gd and 50% Ta", "family": "dipole layers between amorphous silica and largely crystalline hafnia", "design": {"dopant": "Gd", "codopant": "Ta", "share": 50}, "added_cations_1e14_per_cm2": {"Gd": 3.63, "Ta": 3.63}, "method": "Learned potentials made this structure. NEP89 quenched the two films, and PET-MAD relaxed them, and then, with every mass set to 25 u, melted the middle of the stack at 5000 K, held it at 3200 K for 4.5 ps, cooled it to 1400 K in 9 ps and then to 100 K, and relaxed it. r²SCAN in VASP at 420 eV (PAW, Γ point, dipole correction) then relaxed it for up to 12 steps, towards 0.12 eV/Å. Atoms tagged 0 stayed where the potentials put them, and those tagged 2 moved as one body. A threshold shift is the vacuum step of a blank, which is the same stack with a layer of HfO₂, less this stack's. The learned potential is poor for open 4f shells, so it melted Y in place of Gd, and only the DFT relaxation tells the two apart. There Gd is trivalent, with its 4f electrons held in the core, so their levels are left out of the gap. Our DFT code has no PAW file of Eu, Gd or Yb with 4f in the core, so VASP calculated these cells. The undoped ones are our DFT code's.", "check_against_measurements": "This method missed its check: for six elements, differences between mean shifts were 0.32 V off, where 0.25 was allowed and predicting no change gives 0.44. That supports a large change's direction, and not its size. The other quantities are unchecked. Measured with Gd alone, in other stacks: about −0.35 V from a cap of unknown dose, though +0.11 V without the gate's silicon overlayer (Caraveo-Frescas et al., Applied Physics Letters, 2012).", "limits": "There is no silicon channel, gate metal or fixed charge, and the layer was put at the interface by hand. The potentials have no explicit long-range electrostatics. PET-MAD's energies favour large dipoles more than r²SCAN's do, so it probably exaggerates differences between layers. The slab's free faces can set its gap. The melt's height is fixed by an assumed volume for each oxide, which the added thickness mostly repeats.", "note": "This is one small glass. Its step scatters from glass to glass by 0.6 to 1.2 V, depending on the layer, so only the mean of many is a prediction. A state's shares are of its weight inside VASP's PAW spheres, and another division would give other shares.", "zero_of_the_shifts": "The blank only adds HfO₂ to HfO₂, which should shift nothing, yet its vacuum step lies 0.26 ± 0.05 V from that of the stack with no layer, for an unknown cause. So the zero of these shifts is unsure by about that much, and those from the blank were mostly more negative than the measured ones. This layer's mean shift is negative from the blank and positive from the stack with no layer, so the calculation doesn't show which way it moves a threshold.", "threshold_shift_of_all_cells_V": {"mean": -0.164, "standard_error": 0.07, "cells": 128, "mean_from_the_stack_with_no_layer": 0.1}, "r2SCAN": {"vacuum_step_hafnia_less_silica_eV": -1.17, "slab_gap_eV": 3.576, "highest_filled_state_shares": {"Si": 0.0, "O": 0.97, "Hf": 0.0, "Ta": 0.01, "Gd": 0.02}, "lowest_empty_state_shares": {"Si": 0.0, "O": 0.14, "Hf": 0.16, "Ta": 0.7, "Gd": 0.0}, "threshold_shift_V": -0.608, "largest_force_left_eV_per_angstrom": 0.187, "dopants": {"Gd": {"effective_coordination_number": 4.47, "oxygen_bond_angstrom": 2.224, "share_of_its_oxygens_on_Si": 0.47, "share_of_its_oxygens_on_Hf": 0.32}, "Ta": {"effective_coordination_number": 5.17, "oxygen_bond_angstrom": 1.947, "share_of_its_oxygens_on_Si": 0.16, "share_of_its_oxygens_on_Hf": 0.63}}, "Si_O_Si_bridges": 43, "oxygens_on_one_Si": 10, "O_O_bonds": 0}, "structure_from_the_learned_potentials": {"cell_angstrom": [10.5, 10.5, 30.0], "elements": "Si O O Si O O O O O O O O O O Si O O O O Si O Si O Si O O O Si O O Si O Si Si O O O O O Si O O Si Si Si Si Si O O O O O O Si Si O O O Si Si Si Si O O O O O O Si Si O O O O O Hf O O Hf Hf O O O Hf Hf O Hf O Hf O O Hf O O O O O O O O O O Hf Hf O Hf O Hf Hf Hf O O Hf O O O O O O O O Hf O O O O O O Hf O O Hf O Hf Hf O Hf O Hf Hf Hf O O O Ta O O O O Ta O O O O Ta O O Ta Gd O O O O O Gd Gd O Gd", "tags": "011000001100101101111111010100100110011011101011111001101100001100000110122221121212221222111222221221211121111121112211121121211222111122212122111111111111111111111111", "positions_angstrom": [[5.218, 5.362, 8.234], [8.687, 7.195, 12.203], [8.253, 3.693, 9.612], [4.324, 3.213, 6.345], [1.137, 1.319, 6.16], [6.629, 0.207, 6.363], [0.399, 10.289, 8.315], [4.559, 6.758, 7.675], [3.806, 2.916, 9.9], [0.889, 9.658, 16.719], [2.836, 3.386, 5.703], [2.194, 7.564, 6.89], [1.035, 8.795, 10.356], [7.838, 1.337, 8.48], [2.38, 2.332, 9.432], [8.11, 6.329, 9.791], [4.456, 1.588, 6.473], [8.958, 8.807, 10.015], [3.514, 7.815, 11.422], [7.501, 1.153, 14.323], [5.134, 5.288, 9.844], [3.952, 10.238, 9.441], [2.683, 0.744, 9.454], [5.657, 2.306, 12.203], [0.028, 6.51, 5.742], [6.475, 6.998, 15.514], [10.154, 7.907, 7.896], [8.046, 7.613, 10.813], [5.563, 3.87, 5.469], [4.366, 4.037, 7.767], [0.697, 3.64, 13.874], [4.326, 9.26, 6.522], [7.028, 4.199, 6.17], [9.054, 5.075, 9.336], [6.406, 8.018, 11.146], [3.38, 8.829, 8.887], [7.637, 2.713, 6.379], [4.69, 9.998, 10.835], [4.389, 1.315, 12.682], [1.472, 2.885, 6.439], [2.684, 5.018, 10.829], [4.756, 9.18, 13.19], [4.955, 8.605, 11.616], [0.607, 7.782, 6.572], [1.172, 4.402, 10.977], [0.201, 0.11, 6.693], [1.992, 8.45, 11.703], [4.932, 3.782, 12.013], [8.64, 0.434, 13.451], [6.707, 2.308, 13.417], [2.311, 9.995, 12.413], [1.792, 2.91, 8.031], [9.182, 0.542, 6.382], [4.149, 4.292, 10.688], [7.94, 2.099, 9.95], [9.522, 5.233, 7.792], [6.504, 2.01, 10.81], [1.299, 2.805, 10.57], [10.381, 8.952, 9.128], [7.81, 1.194, 6.878], [5.103, 0.162, 6.915], [3.623, 8.076, 7.461], [10.498, 5.118, 10.133], [9.162, 1.493, 10.769], [5.194, 0.178, 8.522], [0.514, 9.245, 5.858], [6.644, 5.122, 7.465], [0.252, 3.848, 5.966], [9.777, 5.136, 6.204], [3.663, 10.496, 13.284], [0.767, 4.6, 12.518], [8.309, 4.967, 5.483], [0.692, 6.748, 16.804], [5.489, 8.484, 22.707], [5.49, 5.765, 22.522], [1.992, 7.02, 24.104], [1.991, 5.766, 22.522], [2.116, 9.628, 18.892], [9.042, 6.091, 20.444], [5.487, 1.764, 24.096], [7.299, 9.906, 20.835], [3.737, 0.471, 24.46], [3.718, 9.752, 20.848], [7.238, 9.602, 22.993], [0.239, 4.357, 23.01], [1.986, 3.239, 22.714], [2.199, 5.382, 16.572], [7.235, 2.912, 24.53], [8.986, 1.764, 24.098], [8.988, 3.243, 22.717], [3.275, 0.047, 14.898], [3.817, 3.256, 18.91], [7.217, 1.89, 20.671], [7.238, 8.166, 24.526], [1.982, 0.516, 22.509], [8.993, 5.771, 22.528], [8.985, 0.517, 22.509], [1.991, 8.486, 22.706], [0.251, 7.116, 20.049], [0.236, 2.911, 24.531], [5.487, 0.514, 22.508], [6.405, 0.171, 14.945], [3.738, 4.354, 23.003], [1.946, 0.509, 20.42], [0.26, 4.663, 20.86], [5.523, 6.007, 20.415], [3.74, 8.168, 24.525], [2.032, 5.899, 20.336], [7.213, 3.345, 19.196], [0.011, 3.488, 19.043], [5.277, 7.218, 18.642], [3.695, 4.594, 20.741], [5.489, 7.018, 24.105], [5.482, 4.639, 18.957], [3.791, 7.181, 20.705], [5.539, 2.132, 18.797], [7.235, 0.47, 24.465], [3.742, 5.723, 24.477], [5.472, 9.727, 19.103], [7.313, 7.172, 20.34], [1.875, 4.468, 18.787], [3.74, 9.603, 22.989], [7.182, 4.645, 20.888], [3.587, 1.784, 20.394], [7.24, 5.723, 24.483], [8.91, 7.44, 18.096], [8.99, 8.489, 22.715], [8.887, 2.195, 18.861], [9.058, 0.704, 20.351], [5.489, 3.238, 22.711], [0.247, 5.724, 24.486], [1.985, 1.764, 24.097], [0.507, 1.882, 20.149], [5.502, 0.795, 20.398], [7.383, 8.786, 19.023], [8.916, 4.751, 19.027], [0.24, 9.605, 22.991], [0.234, 0.47, 24.466], [8.992, 7.021, 24.111], [0.494, 8.113, 18.166], [7.238, 4.357, 23.008], [0.243, 9.971, 20.957], [3.736, 2.912, 24.526], [0.244, 8.167, 24.524], [8.223, 7.477, 16.22], [3.65, 6.512, 16.026], [1.634, 4.449, 14.917], [1.143, 7.623, 12.745], [9.645, 4.03, 14.238], [3.85, 8.505, 19.235], [2.412, 7.156, 18.674], [7.221, 4.004, 17.08], [7.084, 8.907, 17.025], [9.082, 9.831, 18.93], [8.816, 3.755, 16.031], [3.762, 4.073, 17.065], [8.748, 5.707, 15.719], [2.525, 10.477, 16.783], [10.016, 6.548, 13.675], [10.384, 3.557, 17.003], [8.268, 2.05, 15.476], [9.237, 8.231, 14.944], [2.638, 1.545, 17.776], [3.858, 9.204, 17.189], [10.326, 0.706, 12.32], [5.39, 8.954, 15.542], [0.914, 2.104, 13.552], [5.396, 5.543, 16.871]]}, "structure_after_r2SCAN": {"cell_angstrom": [10.5, 10.5, 30.0], "elements": "Si O O Si O O O O O O O O O O Si O O O O Si O Si O Si O O O Si O O Si O Si Si O O O O O Si O O Si Si Si Si Si O O O O O O Si Si O O O Si Si Si Si O O O O O O Si Si O O O O O Hf O O Hf Hf O O O Hf Hf O Hf O Hf O O Hf O O O O O O O O O O Hf Hf O Hf O Hf Hf Hf O O Hf O O O O O O O O Hf O O O O O O Hf O O Hf O Hf Hf O Hf O Hf Hf Hf O O O Ta O O O O Ta O O O O Ta O O Ta Gd O O O O O Gd Gd O Gd", "tags": "011000001100101101111111010100100110011011101011111001101100001100000110122221121212221222111222221221211121111121112211121121211222111122212122111111111111111111111111", "positions_angstrom": [[5.218, 5.362, 8.234], [8.764, 7.218, 12.173], [8.299, 3.701, 9.609], [4.324, 3.213, 6.345], [1.137, 1.319, 6.16], [6.629, 0.207, 6.363], [0.399, 10.289, 8.315], [4.559, 6.758, 7.675], [3.836, 2.904, 9.903], [1.011, 9.785, 16.587], [2.836, 3.386, 5.703], [2.194, 7.564, 6.89], [1.053, 8.786, 10.338], [7.838, 1.337, 8.48], [2.404, 2.334, 9.422], [8.146, 6.334, 9.789], [4.456, 1.588, 6.473], [8.964, 8.826, 9.992], [3.576, 7.806, 11.361], [7.621, 1.163, 14.251], [5.176, 5.278, 9.838], [3.955, 10.24, 9.432], [2.688, 0.746, 9.446], [5.747, 2.329, 12.178], [0.028, 6.51, 5.742], [6.718, 7.007, 15.332], [10.154, 7.907, 7.896], [8.088, 7.626, 10.798], [5.563, 3.87, 5.469], [4.366, 4.037, 7.767], [0.848, 3.692, 13.825], [4.326, 9.26, 6.522], [7.028, 4.199, 6.17], [9.082, 5.084, 9.333], [6.453, 8.017, 11.119], [3.38, 8.829, 8.887], [7.637, 2.713, 6.379], [4.725, 10.001, 10.809], [4.488, 1.332, 12.611], [1.472, 2.885, 6.439], [2.731, 5.022, 10.778], [4.8, 9.185, 13.135], [5.005, 8.604, 11.569], [0.607, 7.782, 6.572], [1.217, 4.423, 10.924], [0.201, 0.11, 6.693], [2.064, 8.461, 11.645], [4.998, 3.798, 12.003], [8.81, 0.504, 13.397], [6.813, 2.344, 13.383], [2.4, 10.016, 12.321], [1.792, 2.91, 8.031], [9.182, 0.542, 6.382], [4.196, 4.284, 10.682], [7.996, 2.105, 9.929], [9.522, 5.233, 7.792], [6.573, 2.02, 10.789], [1.326, 2.814, 10.562], [10.381, 8.952, 9.128], [7.81, 1.194, 6.878], [5.103, 0.162, 6.915], [3.623, 8.076, 7.461], [10.55, 5.146, 10.091], [9.239, 1.504, 10.716], [5.194, 0.178, 8.522], [0.514, 9.245, 5.858], [6.644, 5.122, 7.465], [0.252, 3.848, 5.966], [9.777, 5.136, 6.204], [3.741, 10.528, 13.204], [0.82, 4.635, 12.458], [8.309, 4.967, 5.483], [0.841, 6.882, 16.679], [5.699, 8.65, 22.459], [5.7, 5.931, 22.274], [2.202, 7.185, 23.856], [2.201, 5.932, 22.274], [2.276, 9.712, 18.721], [9.229, 6.224, 20.173], [5.697, 1.93, 23.848], [7.514, 10.046, 20.61], [3.947, 0.637, 24.212], [3.918, 9.91, 20.611], [7.448, 9.768, 22.744], [0.449, 4.522, 22.762], [2.196, 3.405, 22.466], [2.372, 5.551, 16.456], [7.445, 3.077, 24.282], [9.196, 1.93, 23.85], [9.198, 3.408, 22.469], [3.344, 0.15, 14.796], [3.994, 3.383, 18.758], [7.407, 2.003, 20.453], [7.448, 8.332, 24.278], [2.192, 0.681, 22.261], [9.203, 5.936, 22.28], [9.195, 0.683, 22.261], [2.201, 8.652, 22.458], [0.466, 7.253, 19.889], [0.446, 3.076, 24.283], [5.697, 0.679, 22.26], [6.513, 0.156, 14.794], [3.948, 4.52, 22.754], [2.154, 0.68, 20.177], [0.448, 4.813, 20.633], [5.72, 6.137, 20.187], [3.95, 8.333, 24.277], [2.218, 6.049, 20.131], [7.396, 3.446, 19.014], [0.219, 3.602, 18.872], [5.469, 7.321, 18.434], [3.882, 4.738, 20.516], [5.699, 7.184, 23.857], [5.666, 4.739, 18.76], [3.995, 7.312, 20.511], [5.704, 2.254, 18.608], [7.445, 0.635, 24.217], [3.952, 5.888, 24.229], [5.686, 9.832, 18.906], [7.485, 7.296, 20.166], [2.045, 4.626, 18.591], [3.95, 9.768, 22.74], [7.392, 4.788, 20.651], [3.801, 1.937, 20.24], [7.45, 5.888, 24.234], [9.093, 7.483, 18.049], [9.2, 8.654, 22.466], [9.085, 2.314, 18.672], [9.271, 0.82, 20.124], [5.699, 3.404, 22.463], [0.457, 5.889, 24.238], [2.195, 1.93, 23.849], [0.689, 2.025, 19.991], [5.694, 0.919, 20.175], [7.581, 8.89, 18.856], [9.117, 4.843, 18.791], [0.45, 9.77, 22.742], [0.444, 0.635, 24.218], [9.202, 7.187, 23.863], [0.658, 8.254, 18.036], [7.448, 4.522, 22.76], [0.464, 10.123, 20.715], [3.946, 3.078, 24.278], [0.454, 8.333, 24.276], [8.429, 7.482, 16.128], [3.842, 6.629, 15.851], [1.712, 4.641, 14.813], [1.274, 7.635, 12.723], [9.756, 3.945, 14.161], [4.051, 8.623, 19.036], [2.603, 7.263, 18.47], [7.373, 4.003, 16.942], [7.282, 8.917, 16.872], [9.294, 9.919, 18.725], [9.016, 3.711, 15.964], [3.877, 4.152, 16.888], [8.961, 5.686, 15.684], [2.643, 10.599, 16.679], [10.161, 6.538, 13.612], [10.65, 3.539, 16.847], [8.367, 2.019, 15.449], [9.441, 8.267, 14.874], [2.747, 1.64, 17.77], [3.999, 9.317, 17.034], [10.506, 0.76, 12.244], [5.521, 8.9, 15.423], [1.169, 2.179, 13.486], [5.596, 5.521, 16.624]]}, "run_times": ["melt and quench of 2 cells with the learned potential PET-MAD, 64 runs (168 atoms): 2,312 to 5,656 s each on 4 vCPUs (AMD EPYC, Intel Xeon).", "r²SCAN relaxation in VASP, 128 runs (168 atoms): 1,260 to 5,704 s each on 16 vCPUs (AMD EPYC, Intel Xeon).", "HSE06 single point in VASP, 4 runs (168 atoms): 2,047 to 4,325 s each on 16 vCPUs (AMD EPYC)."]}